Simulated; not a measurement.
{"formula": "KH2PO2", "space_group": "C2/c", "property": "surface energy and band edges", "of": {"face": "(0 1 0)", "termination": "2 H, with K at 0.64 Å beneath it as cut"}, "method": {"name": "r²SCAN on a slab, with HSE06 for the band edges that are marked so", "program": "dft", "known_error": "In our tests on ten faces, ionisation energies were on average 0.4 eV off in HSE06 and 0.8 in r²SCAN, and up to 1.1 and 1.7 too low (MgO), and seven faces' affinities 0.3 and 0.4 eV off on average, and up to 0.9 and 1.2; the surface energy is untested."}, "notes": ["The band edges are the crystal's own, and leave out the face's states in the gap.", "The slab is bare and stoichiometric. A learned potential (PET-OMat) chose its cut and starting positions, from which r²SCAN relaxed it, with its middle held. A reconstruction may have been missed.", "The remaining notes are on the crystal's structure and ground state.", "The gap in r²SCAN is typically 20 to 30% too narrow, by our tests."], "structure": {"cell": {"a": 7.325, "b": 7.235, "c": 7.164, "beta": 117.08}, "sites": [["K", "4e", 0, 0.1428, 0.25], ["H", "8f", 0.1331, 0.4457, 0.9064], ["P", "4e", 0, 0.6781, 0.25], ["O", "8f", 0.1216, 0.2143, 0.6643]], "relaxed_in": "r²SCAN", "starting_structure": "a measured one from the Crystallography Open Database", "slab": {"atoms": 60, "thickness_A": 18.1, "surface_cell": {"a": 7.33, "b": 7.16, "gamma": 117.1}}}, "values": {"surface_energy_J_per_m2": 0.16, "ionisation_energy_eV": 6.01, "electron_affinity_eV": 0.31, "ionisation_energy_hse06_eV": 6.69, "electron_affinity_hse06_eV": -0.04, "filled_surface_states_above_valence_top_eV": 0.12, "tensile_surface_stress_averaged_over_directions_N_per_m": 0.0, "outer_atoms_move_out_from_slab_middle_A": {"H": 0.07}}, "ground_state": {"method": "r²SCAN", "program": "dft", "energy_above_hull_meV_per_atom": 35, "magnetic_order": "none"}, "notes_on_the_results": {"notes": ["The cut breaks 8.6 K–H (3.05 Å) and 8.6 K–O (2.89 Å) bonds per nm², besides 8.6 K–H (3.17 Å) contacts, for the two new faces together."]}, "run_times": {"this_property": ["The learned potential PET-OMat, first guess at the structure, which DFT may not use (12 atoms): 12 s on 4 vCPUs (AMD EPYC).", "The learned potential PET-OMat, screening and relaxations of candidate slabs, 3 runs (at most 128 atoms): from 53 s (1 face) to 5.4 min (13 faces) on 16 vCPUs (Intel Xeon), summing to 7.5 min.", "r²SCAN relaxation in a fixed cell, 6 runs (cell with vacuum): from 11 s (36 atoms, 9 k-points, 5 steps) to 24 s (60 atoms, 12 k-points, 4 steps) on 16 vCPUs (AMD EPYC), summing to 1.7 min.", "r²SCAN single point, 4 runs (cell with vacuum): from 9 s (36 atoms, 12 k-points) to 21 s (60 atoms, 12 k-points) on 16 vCPUs (AMD EPYC), summing to 59 s.", "r²SCAN single point, 8 runs: from 6 s (12 atoms, 4×4×4 k-mesh) to 20 s (36 atoms, 4 k-points, cell with vacuum) on 4 vCPUs (AMD EPYC), summing to 1.8 min.", "r²SCAN single point with band energies, 3 runs (cell with vacuum): from 24 s (36 atoms, 16 k-points, bands at 38 k-points) to 39 s (60 atoms, 12 k-points, bands at 29 k-points) on 16 vCPUs (AMD EPYC), summing to 1.7 min.", "r²SCAN single point with band energies (12 atoms, 45 k-points, bands at 1 k-point): 5 s on 4 vCPUs (AMD EPYC).", "HSE06 single point with band energies (12 atoms, 45 k-points, bands at 1 k-point): 8 s on 16 vCPUs (AMD EPYC).", "HSE06 single point, 3 runs (cell with vacuum): from 18 s (24 atoms, 9 k-points) to 35 s (36 atoms, 6 k-points) on 16 vCPUs (AMD EPYC), summing to 75 s.", "Together these used 3.7 vCPU-hours.", "These runs were for 3 cuts of its faces together."]}}